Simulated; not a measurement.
{"formula": "BiNiCrO5", "space_group": "P-1", "property": "electric field gradients and quadrupole couplings", "method": {"name": "r²SCAN+U (U = 2.4 eV on Ni and 1 eV on Cr)", "program": "our DFT code", "known_error": "In our tests on 74 crystals, none a known magnet or with a U, 83 quadrupole couplings lay typically 10% from the measured ones, but small ones can be far off, and in four salts with nearly degenerate d orbitals Fe's Mössbauer splittings were mostly 1.6 to 3 times too large."}, "notes": ["The gradients are for atoms at rest. Vzz is the tensor's principal value of largest size. A coupling is the size of eQVzz/h, for the isotope's tabulated quadrupole moment Q (Stone, IAEA, INDC(NDS)-0833, 2021, and for Bi arXiv:2503.19488). A site's number counts its element's sites in the structure's order. The gradients are calculated with harder PAW data than usual, which can change the gradients at elements other than Bi by about a tenth.", "Spin–orbit coupling is left out, which can move the gradients at and beside Bi. In our tests it moved some heavy elements' by next to nothing, and Bi's in Bi₂Se₃ by over half.", "The gradient at Ni is less sure than the known error says. In our repeats of gradients over 0.3 × 10²¹ V/m² that passed our other checks, our DFT code's and VASP's sizes differed by over a quarter at 17 of 48 sites of Ni and 12 of 44 of Ir, against 4% of all others.", "The gradients are those of the magnetic state, whose order, uneven filling of the orbitals or slight distortion can give a site a gradient or an asymmetry that the structure's symmetry forbids. Where it makes a site's atoms differ, the largest is given. An NQR line leaves out the hyperfine field of that order, which would split it.", "The remaining notes are on the crystal's structure and ground state.", "In our tests on oxides, the gap in r²SCAN with a U missed measured ones by 0.5 eV on average, and was about as often too wide as too narrow.", "r²SCAN+U can choose the wrong magnetic order, or give one to a crystal that really has none."], "caution": "Some of these results are doubtful; see the notes after them.", "structure": {"cell": {"a": 5.22, "b": 6.76, "c": 6.804, "alpha": 111.32, "beta": 106.32, "gamma": 96.34}, "sites": [["Bi", "2i", 0.1029, 0.2636, 0.0321], ["Ni", "2i", 0.3312, 0.8593, 0.7372], ["Cr", "2i", 0.34, 0.3119, 0.6095], ["O", "2i", 0.0809, 0.2773, 0.3748], ["O", "2i", 0.2369, 0.1412, 0.7229], ["O", "2i", 0.2692, 0.9961, 0.0524], ["O", "2i", 0.3676, 0.735, 0.4283], ["O", "2i", 0.4136, 0.5835, 0.7948]], "relaxed_in": "r²SCAN+U (U = 2.4 eV on Ni and 1 eV on Cr)", "starting_structure": "a calculated one from the Open Quantum Materials Database"}, "values": {"sites": {"Bi": {"Vzz_1e21_V_per_m2": -68.5, "asymmetry": 0.33, "Vzz_axis": "towards a neighbouring O", "isotope": "209Bi", "quadrupole_coupling_size_MHz": 699, "highest_NQR_line_MHz": 115}, "Ni": {"Vzz_1e21_V_per_m2": 1.48, "asymmetry": 0.27, "isotope": "61Ni", "quadrupole_coupling_size_MHz": 5.81, "highest_NQR_line_MHz": 2.94}, "Cr": {"Vzz_1e21_V_per_m2": -7.21, "asymmetry": 0.36, "isotope": "53Cr", "quadrupole_coupling_size_MHz": 26.2, "highest_NQR_line_MHz": 13.4}, "O1": {"Vzz_1e21_V_per_m2": -4.29, "asymmetry": 0.89, "isotope": "17O", "quadrupole_coupling_size_MHz": 2.66, "highest_NQR_line_MHz": 0.715}, "O2": {"Vzz_1e21_V_per_m2": -5.18, "asymmetry": 0.88, "isotope": "17O", "quadrupole_coupling_size_MHz": 3.21, "highest_NQR_line_MHz": 0.866}, "O3": {"Vzz_1e21_V_per_m2": 4.23, "asymmetry": 0.99, "isotope": "17O", "quadrupole_coupling_size_MHz": 2.62, "highest_NQR_line_MHz": 0.694}, "O4": {"Vzz_1e21_V_per_m2": 2.89, "asymmetry": 0.99, "isotope": "17O", "quadrupole_coupling_size_MHz": 1.79, "highest_NQR_line_MHz": 0.474}, "O5": {"Vzz_1e21_V_per_m2": -4.86, "asymmetry": 0.73, "isotope": "17O", "quadrupole_coupling_size_MHz": 3.01, "highest_NQR_line_MHz": 0.832}}}, "ground_state": {"method": "r²SCAN+U", "program": "our DFT code", "energy_above_hull_meV_per_atom": 50, "magnetic_order": "ferrimagnetic"}, "notes_on_the_results": {"notes": ["By Löwdin's projections, Bi's p orbital along the axis of Vzz holds 0.70 electrons, and the two across it 0.50 each on average. These counts move charge from anions to cations, so they compare only between sites with like neighbours, and to about 0.03 electron. In our tests an imbalance of under 0.2 electron followed the gradient poorly.", "Where the asymmetry is near 1, Vzz's sign and axis say little.", "The remaining notes are on the crystal's structure and ground state.", "The electrons with a U may settle in several states, and this is the lowest that a search found in this cell."]}, "run_times": {"this_property": ["Our DFT code, r²SCAN+U single point with electric field gradients (16 atoms, 210 k-points, spin-polarised, 800 eV cutoff): 1.8 min on 16 vCPUs (AMD EPYC).", "Our DFT code, r²SCAN+U single point (16 atoms, 210 k-points, spin-polarised): 75 s on 16 vCPUs (AMD EPYC).", "Together these used 48 vCPU-minutes."]}}